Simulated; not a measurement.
{"material": "amorphous As₄₂Te₃₉Se₁₉", "nominal_atomic_percent": {"As": 42.0, "Se": 19.0, "Te": 39.0}, "how_its_cells_were_made": "A learned potential (a NEP) cooled 6 melts of about 100 atoms (starting temperature 1200 K) at 0.7 K/ps, under 0.3 GPa, and another, PET-MAD, annealed them. VASP, in r²SCAN+rVV10 without spin, then relaxed each glass's atoms and volume at 0 K. The melts were cooled under a load, which was chosen to bring six trial glasses near their measured densities. So fast a quench leaves more disorder than a real glass has, and the composition may really crystallise or unmix.", "cell": "Number 4 of 6. One cell's values scatter about the glass's.", "atoms_in_the_cell": {"As": 42, "Se": 19, "Te": 39}, "structure": {"method": "A learned potential's quench, last relaxed in r²SCAN+rVV10 by our DFT code.", "cubic_cell_side_angstrom": 14.619, "positions_angstrom": {"As": [[5.25, 14.07, 2.36], [6.96, 6.33, 5.91], [5.31, 5.31, 7.5], [2.12, 9.25, 0.66], [9.91, 13.17, 9.75], [6.55, 0.54, 0.56], [9.08, 7.8, 12.43], [4.42, 1.08, 12.41], [5.45, 7.97, 9.9], [5.73, 1.2, 4.1], [8.41, 9.62, 10.85], [11.55, 10.13, 2.15], [9.47, 0.41, 3.23], [5.57, 6.53, 3.86], [12.21, 1.87, 13.43], [11.0, 6.9, 5.1], [1.18, 12.58, 2.34], [1.54, 1.49, 6.71], [1.85, 1.93, 10.13], [0.6, 12.61, 6.21], [1.09, 12.46, 13.57], [9.81, 4.49, 13.24], [3.28, 6.8, 4.84], [7.56, 9.27, 2.02], [13.26, 5.7, 13.56], [0.28, 10.94, 0.68], [0.47, 3.36, 5.42], [3.25, 12.78, 0.14], [11.09, 4.45, 11.04], [5.8, 13.32, 9.57], [7.09, 12.43, 2.93], [11.23, 8.06, 0.82], [4.14, 0.07, 8.17], [4.55, 11.35, 8.86], [5.51, 2.37, 9.95], [13.22, 2.89, 8.72], [5.59, 9.0, 3.58], [12.43, 7.26, 8.11], [2.04, 14.31, 5.06], [10.79, 9.24, 7.85], [4.92, 2.31, 14.51], [1.81, 10.86, 11.87]], "Se": [[9.17, 12.97, 12.04], [1.86, 8.68, 12.97], [3.49, 3.72, 10.05], [9.8, 2.05, 13.15], [0.08, 4.38, 7.54], [14.48, 3.13, 10.79], [12.45, 10.9, 7.28], [13.42, 7.97, 14.42], [7.68, 8.33, 8.97], [11.53, 4.74, 0.31], [2.05, 1.13, 12.42], [9.03, 13.24, 1.7], [10.67, 10.07, 10.1], [4.13, 10.55, 0.35], [3.46, 4.73, 6.07], [9.99, 9.5, 13.91], [2.85, 11.22, 3.45], [4.25, 13.78, 5.88], [4.97, 10.12, 10.87]], "Te": [[13.69, 12.66, 3.98], [2.4, 12.93, 9.14], [2.0, 7.23, 9.29], [1.92, 5.89, 2.72], [8.77, 4.97, 9.84], [9.73, 5.35, 3.42], [6.61, 7.68, 13.37], [6.67, 4.23, 11.52], [12.83, 0.0, 11.7], [4.21, 5.96, 1.04], [12.31, 6.81, 10.69], [8.16, 4.0, 5.32], [8.01, 13.82, 5.08], [9.49, 9.59, 3.78], [2.8, 5.28, 13.32], [0.43, 9.36, 8.54], [12.61, 2.88, 4.67], [2.77, 1.59, 1.19], [12.43, 0.26, 0.93], [3.67, 2.75, 3.53], [7.75, 6.73, 1.12], [10.68, 12.53, 6.15], [7.61, 2.25, 2.32], [6.18, 2.72, 7.4], [10.79, 5.34, 7.24], [0.63, 4.22, 14.6], [9.26, 1.11, 9.37], [13.27, 6.54, 3.76], [11.55, 12.51, 12.92], [4.95, 13.16, 12.77], [14.06, 10.67, 10.81], [7.85, 12.25, 8.35], [6.46, 9.71, 5.94], [1.9, 10.42, 5.72], [13.92, 2.1, 2.32], [10.37, 0.75, 6.85], [14.03, 0.51, 7.85], [13.46, 9.34, 3.79], [4.19, 8.24, 7.59]]}}, "density": {"method": "The volume that VASP's r²SCAN+rVV10 gave after the learned potential's quench.", "known_error": "It was about 4% under the measured density in 32 chalcogenide glasses and films.", "g_per_cm3": 5.11}, "thermal_conductivity": {"method": "Calculated by the harmonic theory of Allen and Feldman, in r²SCAN+rVV10 without spin, by our plane-wave PAW DFT code. That relaxed the cell's atoms again at its volume, to 0.003 eV/Å, and found its force constants by perturbation theory, at 300 eV and Γ. They were interpolated to 4×4×4 wavevectors, with the long-ranged forces of the Born charges. A mode's diffusivity sums its couplings to the others by the heat flux, and we gave that sum's delta function a Gaussian's standard deviation of 0.33 meV, which is four spacings of the lower half of the modes. The modes have Bose–Einstein statistics, and the structure is frozen at every temperature. Anharmonicity, the long free paths of sound waves, any electrons' heat and a film's interfaces are left out.", "known_error": "It usually reads low, and it failed its check on changes. For about 35 chalcogenide glasses and films at room temperature, it gave a median of about 0.75 of the measured value, and 0.6 to 1.15 for eight in ten. Most bulk selenides read about 0.7, as did Ge₂Sb₂Te₅, the best-measured film, while one laboratory's films and two Te-rich glasses mostly read high. It followed the changes among bulk Ge–Ga–Se glasses, but among like tellurides it did worse than assuming none. Other temperatures are unchecked, and many such glasses soften or crystallise below 600 K.", "at_300_k_w_per_m_k": 0.125, "along_x_y_and_z_at_300_k_w_per_m_k": [0.115, 0.108, 0.154], "by_temperature_w_per_m_k": {"100 K": 0.118, "150 K": 0.122, "200 K": 0.124, "250 K": 0.125, "300 K": 0.125, "400 K": 0.126, "500 K": 0.126, "600 K": 0.126}}, "dielectric_response": {"method": "Perturbation theory in r²SCAN+rVV10 by our DFT code, on one shifted k-point, with the ions' part from the harmonic modes at Γ. One soft mode can dominate that part in a cell.", "known_error": "These weren't checked against measurements, and defect levels in a quenched cell's gap can inflate them. In 99 chalcogenide cells the electronic constant was a median 6% above that of a method in VASP, and the static one 9%. In this cell, the program warned that the k-points may be too few for this response.", "electronic_dielectric_constant": 14.1, "static_dielectric_constant": 21.5, "mean_born_charges_e": {"As": 0.98, "Se": -1.27, "Te": -0.43}}, "run_times": ["r²SCAN+rVV10 relaxation, perturbation theory with a field and Allen–Feldman sums in our DFT code (100 atoms): 1,321 s on 16 vCPUs (AMD EPYC)."]}